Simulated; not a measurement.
{"formula": "SrAg2GeS4", "space_group": "I222", "property": "Seebeck coefficient against doping and temperature", "of": {"carriers": "electrons"}, "method": {"name": "Boltzmann equation at a constant relaxation time, on r²SCAN's bands with spin–orbit coupling", "program": "The DFT code and BoltzTraP2 26.3.1", "known_error": "In our tests on 18 doped crystals with gaps under 1 eV in r²SCAN, it missed 76 measured coefficients by 24 μV/K in the median, and nine in ten by under 100."}, "notes": ["BoltzTraP2 interpolated the bands from 152 k-points that symmetry leaves distinct, and misses further points near the edges by about 1 meV.", "Each mass is that of one parabolic band with as many electrons and the same conductivity or Seebeck coefficient. Those are of the electrons alone, and count the undoped crystal's own among them.", "The values without an axis are for grains of all orientations side by side.", "While one sign of carrier conducts, the coefficient depends on how the relaxation time changes with energy, and not on its length. The second set of values has scattering in proportion to the density of states, which in doped crystals missed measurements by more, nearly always falling short, and sometimes had the wrong sign.", "Doping only moves the Fermi level in the static crystal's bands, which is crude at 10²¹ per cm³. Phonon drag and polarons are left out, and whether the crystal can be so doped or so heated isn't calculated.", "The remaining notes are on the crystal's structure and ground state.", "r²SCAN puts Cu's and Ag's filled d levels too high, so such a compound's gap is typically 0.6 to 1.1 eV too narrow, and can close."], "caution": "Some of these results are doubtful; see the notes after them.", "values": {"net_doping_per_cm3": [1e+18, 1e+19, 1e+20, 1e+21], "seebeck_coefficient_microvolt_per_K": {"300 K": [-333, -154, -66, null], "600 K": [-446, -257, -123, null], "900 K": [-503, -336, -176, -86]}, "seebeck_coefficient_with_scattering_by_density_of_states_microvolt_per_K": {"300 K": [-280, -106, -4, null], "600 K": [-365, -174, -32, null], "900 K": [-411, -231, -69, 21]}, "seebeck_coefficient_by_axis_microvolt_per_K": {"a": {"300 K": [-334, -154, -62, null], "600 K": [-443, -254, -118, null], "900 K": [-500, -332, -173, -91]}, "b": {"300 K": [-332, -153, -63, null], "600 K": [-443, -254, -118, null], "900 K": [-492, -330, -169, -75]}, "c": {"300 K": [-334, -155, -76, null], "600 K": [-456, -269, -137, null], "900 K": [-525, -352, -191, -89]}}, "conductivity_over_relaxation_time_1e18_per_ohm_m_s": {"300 K": [0.1, 0.99, 7.9, null], "600 K": [0.091, 0.89, 7.4, null], "900 K": [0.081, 0.76, 6.6, 39]}, "conductivity_over_relaxation_time_by_axis_1e18_per_ohm_m_s": {"a": {"300 K": [0.14, 1.4, 11, null], "600 K": [0.13, 1.2, 10, null], "900 K": [0.11, 1.0, 8.9, 53]}, "b": {"300 K": [0.099, 0.96, 7.5, null], "600 K": [0.088, 0.86, 7.0, null], "900 K": [0.077, 0.72, 6.1, 33]}, "c": {"300 K": [0.063, 0.61, 5.5, null], "600 K": [0.059, 0.58, 5.3, null], "900 K": [0.055, 0.53, 4.9, 33]}}, "undoped_seebeck_coefficient_microvolt_per_K": {"600 K": -184, "900 K": -113}, "undoped_seebeck_coefficient_with_scattering_by_density_of_states_microvolt_per_K": {"600 K": -406, "900 K": -217}, "undoped_seebeck_coefficient_by_axis_microvolt_per_K": {"a": {"600 K": -203, "900 K": -121}, "b": {"600 K": -102, "900 K": -41}, "c": {"600 K": -282, "900 K": -214}}, "undoped_conductivity_over_relaxation_time_1e18_per_ohm_m_s": {"600 K": 0.00076, "900 K": 0.022}, "undoped_conductivity_over_relaxation_time_by_axis_1e18_per_ohm_m_s": {"a": {"600 K": 0.001, "900 K": 0.029}, "b": {"600 K": 0.00078, "900 K": 0.022}, "c": {"600 K": 0.00045, "900 K": 0.013}}, "undoped_carriers_of_each_sign_per_cm3": {"600 K": 5100000000000000.0, "900 K": 1.6e+17}, "fermi_level_above_the_conduction_band_bottom_eV": {"300 K": [-0.03, 0.05, 0.21, null], "600 K": [-0.13, 0.0, 0.19, null], "900 K": [-0.26, -0.08, 0.14, 0.47]}, "conductivity_mass_in_electron_masses": {"300 K": [0.28, 0.29, 0.36, null], "600 K": [0.31, 0.32, 0.38, null], "900 K": [0.36, 0.37, 0.42, 0.71]}, "seebeck_mass_in_electron_masses": {"300 K": [0.29, 0.29, 0.48, null], "600 K": [0.34, 0.36, 0.5, null], "900 K": [0.44, 0.45, 0.56, 1.0]}, "highest_power_factor_over_relaxation_time_1e10_W_per_m_K2_s": {"300 K": 3.5, "600 K": 17, "900 K": 29}, "doping_at_that_power_factor_per_cm3": {"300 K": 1e+20, "600 K": 9e+20, "900 K": 1e+21}, "seebeck_coefficient_at_that_power_factor_microvolt_per_K": {"300 K": -58, "600 K": -65, "900 K": -86}, "with_a_coefficient_of_at_least_100_microvolt_per_K": {"highest_power_factor_over_relaxation_time_1e10_W_per_m_K2_s": {"300 K": 2.4, "600 K": 12, "900 K": 28}, "doping_at_that_power_factor_per_cm3": {"300 K": 3e+19, "600 K": 2e+20, "900 K": 6e+20}, "seebeck_coefficient_at_that_power_factor_microvolt_per_K": {"300 K": -101, "600 K": -101, "900 K": -101}}, "gap_of_these_bands_eV": 0.84}, "structure": {"cell": {"a": 6.799, "b": 6.93, "c": 7.682}, "sites": [["Ag", "4i", 0, 0, 0.3013], ["Sr", "2b", 0.5, 0, 0], ["Ge", "2d", 0, 0.5, 0], ["S", "8k", 0.189, 0.3126, 0.8355]], "relaxed_in": "r²SCAN", "starting_structure": "a calculated one, made by putting other elements into a structure from the Materials Project or the Crystallography Open Database and relaxing it with the learned potential PET-OMat"}, "ground_state": {"method": "r²SCAN", "program": "dft", "energy_above_hull_meV_per_atom": 0, "magnetic_order": "none"}, "notes_on_the_results": {"notes": ["The undoped crystal's own electrons and holes change the coefficient by 10 μV/K or more up to 10¹⁸ per cm³ at 900 K, and the second set's often at heavier doping and lower temperature too. Those values hang on the gap, and on giving electrons and holes the same relaxation time. r²SCAN usually makes a gap too narrow. HSE06 gives these bands a gap of 1.41 eV.", "The bands have a gap of 0.84 eV, against a gap of 0.85 eV without spin–orbit coupling.", "Within 0.3 eV of their bottom, the conduction bands have minima at Γ (one valley) and at the zone-boundary point k = (0, 0, 1) (one valley, 0.17 eV higher). Here k is in the reciprocal axes of the conventional cell. Valleys with a barrier of under 15 meV between them count as one.", "The undoped values hang on the gap, and the coefficient above all on the assumption that electrons and holes have the same relaxation time. At 600 K they hold only for a perfect crystal, since a real one's defects can outnumber so few carriers. At 300 K the gap is too wide for the sums to give them.", "A null Seebeck coefficient at one doping is where the Fermi level would lie over 0.5 eV beyond the gap, which wasn't calculated.", "The highest power factor is sought among the dopings of 10¹⁷ to 10²¹ per cm³ that give the coefficient the carriers' own sign, and leave the Fermi level within 0.5 eV of the gap. At 600 and 900 K it is still rising at one of those limits. At 300, 600 and 900 K its coefficient is under 100 μV/K in size, so the carriers' own conduction of heat would leave a poor thermoelectric."]}, "run_times": {"this_property": ["r²SCAN+SOC single point with band energies, 3 runs (8 atoms, 108 k-points): from 20 s (bands at 46 k-points) to 26 s (bands at 62 k-points) on 16 vCPUs (AMD EPYC), summing to 66 s.", "BoltzTraP2, band interpolation and Boltzmann transport (8 atoms, 6 bands, 152 irreducible k-points): 6 s on 4 vCPUs (AMD EPYC).", "BoltzTraP2, band interpolation and search for valleys (8 atoms, 6 bands, 152 irreducible k-points): 3 s on 4 vCPUs (AMD EPYC).", "Together these used 18 vCPU-minutes."]}}